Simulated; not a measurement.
{"formula": "Rb4NaTl3Br8", "space_group": "R-3m", "property": "band gap", "method": {"name": "HSE06, without phonons or spin–orbit coupling, but for the values that name the coupling", "program": "dft", "known_error": "In our tests on ten halides of Tl or Pb, HSE06 without spin–orbit coupling missed the measured gap by 0.3 eV on average, either way."}, "notes": ["Whether the gap is direct is left open, since the calculated cell is nearly 4 copies of a smaller one, whose bands it folds together.", "The change that spin–orbit coupling makes to the gap is from HSE06 made self-consistent with it.", "In our tests on five halides of Tl or Pb, HSE06's gap with the coupling was 0.4 to 1.0 eV narrower than the measured one."], "structure": {"cell": {"a": 9.44, "c": 22.911}, "sites": [["Rb", "3a", 0, 0, 0], ["Rb", "9e", 0.5, 0, 0], ["Na", "3b", 0, 0, 0.5], ["Tl", "9d", 0.5, 0, 0.5], ["Br", "6c", 0, 0, 0.2478], ["Br", "18h", 0.1588, 0.8412, 0.5771]], "relaxed_in": "r²SCAN+rVV10", "starting_structure": "a calculated one from the Alexandria database"}, "values": {"band_gap_eV": 4.26, "gap_type": null, "least_direct_gap_eV": null, "band_gap_with_spin_orbit_eV": 4.04}, "ground_state": {"method": "r²SCAN+rVV10", "program": "dft", "energy_above_hull_meV_per_atom": 32, "band_gap_eV": 3.73, "band_gap_with_spin_orbit_eV": 3.51, "magnetic_order": "none"}, "run_times": {"this_property": ["HSE06 single point (16 atoms, 2×2×2 k-mesh): 8 s on 16 vCPUs (AMD EPYC).", "HSE06 single point with band energies (16 atoms, 9 k-points, bands at 2 k-points): 20 s on 16 vCPUs (Intel Xeon).", "HSE06+SOC single point with band energies (16 atoms, 9 k-points, bands at 2 k-points): 1.7 min on 32 vCPUs (Intel Xeon).", "Together these used 63 vCPU-minutes."]}}